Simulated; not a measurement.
{"formula": "Nb2IrPd2", "space_group": "Immm", "property": "orbital make-up of the electronic states", "method": {"name": "r²SCAN, with Löwdin's projections of the states", "program": "our DFT code", "known_error": "In our tests on 61 crystals, our DFT code and VASP agreed within 0.05 eV on a centre and 1 point on a share nine times in ten, but another choice of orbitals often changes a share by 10 to 60% of itself, and typically moves a centre by 0.1 eV, or by 0.3 for an early metal's d and 0.7 for a metal's p."}, "notes": ["Our DFT code projects the states on free atoms' orbitals, made orthogonal by Löwdin's method, and our own script averages over energy, so counts and shares are approximate.", "A shell's centre is the mean energy of the middle 80% of its filled states, over all its element's atoms, and its marks are the means around their 10% and 90% points. Its count includes its share of the bonds, so a formally empty shell has one too.", "Energies are from the Fermi level, and states are counted down to −12 eV, or −17 for Nb 4d. A shell may have gaps between its marks, so its centre is a mean and needn't be a level. Weight in a distant band can pull a mark far out, and the centre too.", "Densities of states are of both spins, and are converged to about 5%, except beside narrow peaks and in dips. Those at the Fermi level are averaged over about 0.1 eV, so beside a steep edge they take in its tail.", "The rest of the states lies in shells that aren't named, such as most elements' outer s, or in no orbital, as between the atoms. Most metals' empty p shells aren't projected on, so their neighbours' counts and shares take in part of that weight.", "These states are calculated without spin–orbit coupling, which would split Ir 5d."], "values": {"filled_shells": {"Nb 4d": {"electrons_per_atom": 4.1, "centre_eV": -2.72, "lower_mark_eV": -5.4, "upper_mark_eV": -0.4}, "Ir 5d": {"electrons_per_atom": 7.9, "centre_eV": -3.22, "lower_mark_eV": -5.1, "upper_mark_eV": -1.1}, "Pd 4d": {"electrons_per_atom": 9.2, "centre_eV": -3.56, "lower_mark_eV": -5.3, "upper_mark_eV": -1.7}}, "states_at_the_fermi_level_per_eV_per_atom": 0.81, "mean_states_per_eV_per_atom_in_ranges_from_the_fermi_level": {"−1.5 to 0 eV": 0.8, "−0.3 to 0 eV": 0.78, "0 to 0.3 eV": 0.8, "0 to 1.5 eV": 0.64}, "shares_at_the_fermi_level_percent": {"Nb 4d": 57, "Pd 4d": 16, "Ir 5d": 13, "the rest": 14}, "states_at_the_fermi_level_per_eV_per_atom_of_its_element": {"Nb 4d": 1.16, "Ir 5d": 0.53, "Pd 4d": 0.32}}, "structure": {"cell": {"a": 2.82, "b": 3.87, "c": 14.401}, "sites": [["Nb", "4i", 0, 0, 0.3969], ["Ir", "2a", 0, 0, 0], ["Pd", "4i", 0, 0, 0.2001]], "relaxed_in": "r²SCAN", "starting_structure": "a calculated one from the Alexandria database"}, "ground_state": {"method": "r²SCAN", "program": "our DFT code", "energy_above_hull_meV_per_atom": 39, "magnetic_order": "none"}, "notes_on_the_results": {"notes": ["Within 1.5 eV of the Fermi level the density of states, per eV and atom and averaged over about 0.1 eV, is highest (0.93) at the lower end of that range. Within 1.5 eV of the Fermi level it is lowest (0.48) at +1.20 eV."]}, "run_times": {"this_property": ["Our DFT code, r²SCAN single point with density of states (5 atoms, 13×13×13 k-mesh, 24×24×24 k-mesh for the density of states): 39 s on 16 vCPUs (AMD EPYC)."]}}